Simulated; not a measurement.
{"formula": "Cu2HgSnTe2Se2", "space_group": "C2", "property": "electronic permittivity and Born charges", "method": {"name": "HSE06 perturbation theory, with the ions held, on the structure from r²SCAN+rVV10", "program": "dft", "known_error": "In our tests of HSE06 on 19 crystals without moments, the electronic permittivity was typically 2% from the measured one, and at worst 35% too low."}, "notes": ["HSE06, or a U, can also open a gap in a crystal that is really a metal, and an insulator's response then doesn't apply to it.", "The structure's stability wasn't tested in HSE06.", "The remaining notes are on the crystal's structure and ground state.", "The ground state's two gaps alone don't show whether spin–orbit coupling has inverted the bands.", "r²SCAN+rVV10 puts Cu's and Ag's filled d levels too high, so such a compound's gap is typically 0.6 to 1.1 eV too narrow, and can close."], "caution": "Some of these results are doubtful; see the notes after them.", "structure": {"cell": {"a": 13.254, "b": 6.028, "c": 6.018, "beta": 116.4}, "sites": [["Cu", "4c", 0.2499, 0, 0.2766], ["Hg", "2a", 0, 0.4976, 0], ["Sn", "2b", 0, 0.0284, 0.5], ["Te", "4c", 0.1451, 0.7609, 0.8873], ["Se", "4c", 0.14, 0.2514, 0.3918]], "relaxed_in": "r²SCAN+rVV10", "starting_structure": "a calculated one from the Open Quantum Materials Database"}, "values": {"electronic_permittivity": null, "refractive_index": null, "principal_refractive_indices": null, "birefringence": null, "reflectance_below_the_gap": null, "electronic_polarisability_Å3_per_formula_unit": null, "electronic_permittivity_tensor": null, "born_charges_e": null}, "ground_state": {"method": "r²SCAN+rVV10", "program": "dft", "energy_above_hull_meV_per_atom": 23, "magnetic_order": "none"}, "notes_on_the_results": {"notes": ["The numbers that follow are only as calculated, and are too unsure to count as results. The response to a field didn't converge with the k-points of our usual mesh, and no finer one was run.", "Electronic permittivity ε∞, with the ions held: 10.47 along b, and from 10.33 to 11.24 in the plane of a and c, with a mean of 10.68. Well below the gap and above the vibrations, the mean gives a refractive index of 3.268, and the birefringence is 0.138.", "Born charges in e, as means over directions: Cu +1.05 (principal values +0.83, +1.14 and +1.18), Hg +3.06, Sn +2.80, Te −1.67 (principal values −2.61, −1.43 and −0.98), Se −2.30 (principal values −3.24, −2.17 and −1.50).", "The crystal has no gap in r²SCAN+rVV10, and a separate run found one of 0.37 eV in HSE06. Band gap in HSE06, with spin–orbit coupling: 0.24 eV, against 0.37 eV without it.", "Where the gap without exact exchange is narrow or closed, as it is here, HSE06's electronic permittivity can be far off."]}, "run_times": {"this_property": ["HSE06 single point (8 atoms, 36 k-points): 26 s on 16 vCPUs (AMD EPYC).", "HSE06 DFPT permittivity and Born charges with their ground state (8 atoms, 36 k-points): 39 min on 16 vCPUs (AMD EPYC).", "Together these used 10 vCPU-hours."]}}